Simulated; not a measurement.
{"formula": "Rb2Na2SiO4", "space_group": "Pbca", "property": "refractive index and optical absorption", "method": {"name": "r²SCAN by independent particles, moved to HSE06's gap, without excitons, local fields, phonons or spin–orbit coupling", "program": "dft", "known_error": "In our tests on 54 crystals with direct gaps over 1.2 eV, it missed the refractive index measured below the gap by 3% on average, while Abbe numbers were about a quarter too high, and absorption near the edge was often only half the measured."}, "notes": ["The remaining notes are on the crystal's structure and ground state.", "The gap in r²SCAN is typically 20 to 30% too narrow, by our tests."], "structure": {"cell": {"a": 9.782, "b": 10.899, "c": 11.12}, "sites": [["Rb", "8c", 0.1408, 0.1501, 0.1348], ["Rb", "8c", 0.2022, 0.0626, 0.4639], ["Na", "8c", 0.033, 0.7484, 0.0937], ["Na", "8c", 0.0915, 0.0493, 0.7456], ["Si", "8c", 0.1578, 0.6961, 0.8172], ["O", "8c", 0.0394, 0.6483, 0.9117], ["O", "8c", 0.1212, 0.6624, 0.2733], ["O", "8c", 0.1581, 0.6061, 0.6971], ["O", "8c", 0.1895, 0.1905, 0.8793]], "relaxed_in": "r²SCAN", "starting_structure": "a calculated one from the Materials Project"}, "values": {"refractive_index_at_long_wavelengths": 1.58, "electronic_permittivity": 2.49, "refractive_index_at_589_nm": 1.59, "refractive_index_at_589_nm_by_polarisation": {"along a": 1.59, "along b": 1.6, "along c": 1.6}, "birefringence_at_long_wavelengths": 0.005, "birefringence_at_589_nm": 0.006, "abbe_number": 51, "onset_of_direct_absorption_at_1_per_μm_eV": 5.68, "onset_above_band_gap_eV": 0.87, "onset_of_direct_absorption_at_10_per_μm_eV": 6.04, "direct_absorption_at_589_nm_per_μm": 0, "efficiency_of_an_ideal_solar_cell_0.5_μm_thick_by_direct_absorption_percent": 0.0}, "ground_state": {"method": "r²SCAN", "program": "dft", "energy_above_hull_meV_per_atom": 0, "magnetic_order": "none"}, "notes_on_the_results": {"notes": ["Every transition is moved up by 1.01 eV, which makes the least direct gap 4.81 eV, as in HSE06. That is also its band gap.", "The transition across r²SCAN's least direct gap, at Γ, is forbidden or nearly so: its Kane energy 2|p|²/m is under 0.01 eV. The first transition at that point whose mean Kane energy is 1 eV or more lies 0.91 eV higher.", "Direct absorption that is under 1 per μm, but can still matter in a thick piece, begins at the least direct gap of 4.81 eV.", "The polarisations' onsets lie close together: their spread, from where one reaches 1 per μm to where all do, is 0.06 eV.", "Up to 12 eV, the mean ε₂, smoothed by 0.1 eV, has 5 peaks, of which the lowest in energy and the most prominent are 0.76 at 6.2 eV, 0.95 at 6.9 eV, 1.9 at 8.4 eV and 2.3 at 9.1 eV.", "The onsets share the error of HSE06's gap. In our tests on crystals other than halides to which it gave 4 to 6 eV, HSE06 missed 14 measured band gaps by 0.4 eV on average, nearly always too narrow, and 28 edges of absorption by as much, either way."]}, "run_times": {"this_property": ["HSE06 single point with band energies (72 atoms, 4 k-points, bands at 4 k-points): 39 s on 32 vCPUs (Intel Xeon).", "r²SCAN single point with independent-particle optics (72 atoms, 3×3×3 k-mesh, 495 bands, k·p interpolation between the k-points): 2.3 min on 16 vCPUs (Intel Xeon).", "r²SCAN single point with independent-particle optics (72 atoms, 3×3×3 k-mesh, 1 k-point for the optics, 132 empty bands): 34 s on 16 vCPUs (AMD EPYC).", "Together these used 67 vCPU-minutes."]}}